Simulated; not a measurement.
{"material": "amorphous SiO₂/largely crystalline HfO₂ with an oxide layer of Al", "family": "dipole layers between amorphous silica and largely crystalline hafnia", "design": {"dopant": "Al", "codopant": null, "share": 50}, "added_cations_1e14_per_cm2": {"Al": 7.26}, "method": "Learned potentials made this structure. NEP89 quenched the two films, and PET-MAD relaxed them, and then, with every mass set to 25 u, melted the middle of the stack at 5000 K, held it at 3200 K for 4.5 ps, cooled it to 1400 K in 9 ps and then to 100 K, and relaxed it. r²SCAN at 500 eV (PAW, Γ point, dipole correction) then relaxed it for up to 12 steps, towards 0.12 eV/Å. Atoms tagged 0 stayed where the potentials put them, and those tagged 2 moved as one body. The undoped stacks' and crystalline oxides' values were calculated beforehand in the DFT code, with the same PAW files. A threshold shift is the vacuum step of a blank, which is the same stack with a layer of HfO₂, less this stack's.", "check_against_measurements": "This method missed its check: for six elements, differences between mean shifts were 0.32 V off, where 0.25 was allowed and predicting no change gives 0.44. That supports a large change's direction, and not its size. The other quantities are unchecked. Measured with Al alone, in other stacks: +40 mV for each 10¹⁴/cm² (Suarez-Segovia et al., IEEE Electron Device Letters), and +0.12 V for 0.56 nm of its oxide (Zheng et al., IEEE Transactions on Electron Devices, 2022).", "limits": "There is no silicon channel, gate metal or fixed charge, and the layer was put at the interface by hand. The potentials have no explicit long-range electrostatics. PET-MAD's energies favour large dipoles more than r²SCAN's do, so it probably exaggerates differences between layers. The slab's free faces can set its gap. The melt's height is fixed by an assumed volume for each oxide, which the added thickness mostly repeats.", "note": "This is one small glass. Its step scatters from glass to glass by 0.6 to 1.2 V, depending on the layer, so only the mean of many is a prediction. A state's shares are as the DFT code divides it among the atoms, and another division would give other shares.", "zero_of_the_shifts": "The blank only adds HfO₂ to HfO₂, which should shift nothing, yet its vacuum step lies 0.26 ± 0.05 V from that of the stack with no layer, for an unknown cause. So the zero of these shifts is unsure by about that much, and those from the blank were mostly more negative than the measured ones.", "threshold_shift_of_all_cells_V": {"mean": 0.183, "standard_error": 0.08, "cells": 128, "mean_from_the_stack_with_no_layer": 0.448}, "r2SCAN": {"vacuum_step_hafnia_less_silica_eV": -1.241, "slab_gap_eV": 4.374, "highest_filled_state_shares": {"Si": 0.0, "O": 0.95, "Hf": 0.05, "Al": 0.0}, "lowest_empty_state_shares": {"Si": 0.01, "O": 0.45, "Hf": 0.5, "Al": 0.05}, "threshold_shift_V": -0.625, "largest_force_left_eV_per_angstrom": 0.066, "dopants": {"Al": {"effective_coordination_number": 3.85, "oxygen_bond_angstrom": 1.779, "share_of_its_oxygens_on_Si": 0.44, "share_of_its_oxygens_on_Hf": 0.52}}, "Si_O_Si_bridges": 42, "oxygens_on_one_Si": 12, "O_O_bonds": 0}, "structure_from_the_learned_potentials": {"cell_angstrom": [10.5, 10.5, 28.0], "elements": "Si O O O O Si O Si O O O O O O O O Si O O O O Si Si O Si Si Si Si O O O O O O O O O Si O O O Si Si O O O Si O Si Si Si Si O O Si O O O O O O O Si Si O O Si Si O Si O O O O O O O Hf O O O O O O Hf Hf Hf Hf Hf Hf Hf O O Hf Hf Hf Hf Hf Hf Hf Hf Hf Hf O O O O O Hf O O O Hf O O Hf O O O O O O O O O O O O O Hf O O Hf O O O O O Hf O O O O O O Al Al Al Al O O O O O O Al Al Al O O O O Al O", "tags": "00000110011001011111111110001000100000011011111001110100100101001111111022111212111212111222212111111221221221112122111222122212221122221112211211111111111111111111", "positions_angstrom": [[9.438, 1.567, 7.148], [3.667, 6.087, 7.307], [10.252, 8.343, 5.527], [7.912, 2.169, 7.301], [0.241, 3.894, 8.429], [1.328, 7.046, 10.846], [6.414, 1.609, 13.653], [0.986, 3.529, 7.055], [6.335, 0.138, 7.062], [6.607, 5.721, 11.352], [6.328, 0.165, 10.964], [3.45, 8.221, 8.83], [4.907, 9.695, 5.17], [9.805, 4.601, 10.878], [9.073, 8.654, 8.027], [0.271, 3.127, 12.954], [5.909, 5.674, 12.842], [6.08, 2.747, 11.25], [1.374, 5.871, 9.727], [2.702, 7.965, 14.946], [2.71, 7.88, 11.177], [6.476, 6.964, 10.355], [6.671, 2.922, 12.726], [1.063, 6.363, 12.245], [10.442, 5.096, 9.453], [6.342, 1.71, 7.417], [2.511, 9.424, 8.24], [1.383, 8.343, 5.731], [0.081, 8.575, 13.692], [2.467, 2.821, 7.178], [5.47, 8.047, 7.111], [5.261, 2.635, 6.601], [5.83, 4.164, 13.357], [9.355, 0.16, 6.367], [1.267, 4.969, 6.381], [10.402, 2.577, 6.292], [9.43, 6.233, 8.767], [3.481, 10.419, 5.582], [10.253, 1.352, 8.542], [1.698, 10.239, 9.336], [5.549, 6.492, 9.13], [2.72, 5.62, 6.061], [2.637, 1.545, 11.752], [9.503, 5.379, 13.567], [5.78, 1.788, 8.924], [4.396, 6.339, 12.642], [3.209, 3.139, 14.473], [7.583, 8.795, 5.782], [6.082, 9.27, 6.247], [5.523, 1.456, 10.47], [4.086, 7.77, 11.974], [9.273, 7.729, 9.324], [2.229, 6.995, 5.297], [1.513, 1.98, 10.611], [9.071, 9.065, 6.438], [2.196, 9.582, 5.012], [1.852, 2.51, 15.294], [1.453, 8.596, 7.337], [3.56, 4.339, 5.394], [7.847, 7.764, 10.125], [3.37, 10.364, 7.222], [0.055, 7.99, 10.333], [4.518, 7.212, 8.119], [3.714, 2.834, 6.081], [8.217, 3.322, 12.586], [3.393, 3.557, 17.37], [9.617, 4.116, 12.439], [5.688, 1.376, 15.13], [3.059, 2.629, 12.913], [0.585, 0.826, 9.889], [3.964, 1.227, 10.862], [3.457, 1.497, 5.151], [0.099, 9.97, 20.962], [3.603, 2.196, 21.17], [1.949, 6.109, 19.129], [3.512, 8.992, 17.769], [9.064, 8.914, 19.233], [7.102, 0.724, 22.55], [8.388, 6.578, 15.937], [7.098, 9.97, 20.963], [4.52, 2.497, 15.182], [8.581, 6.175, 18.856], [1.698, 3.564, 19.338], [5.35, 7.131, 22.981], [5.088, 7.713, 17.611], [3.601, 0.722, 22.549], [9.591, 4.976, 15.754], [7.157, 4.701, 18.858], [1.857, 7.684, 17.806], [1.85, 8.561, 21.446], [8.851, 3.314, 21.466], [8.848, 4.688, 22.935], [1.851, 1.874, 22.986], [6.815, 10.149, 18.888], [5.35, 8.561, 21.446], [0.104, 10.38, 18.772], [0.077, 5.11, 18.96], [7.197, 8.062, 14.97], [8.562, 2.227, 17.102], [3.708, 4.818, 18.78], [1.726, 2.547, 17.557], [7.099, 5.981, 22.56], [3.6, 5.981, 22.56], [4.914, 10.464, 15.188], [8.849, 7.13, 22.981], [5.349, 9.935, 22.913], [6.95, 8.588, 17.414], [1.848, 4.688, 22.935], [5.351, 3.313, 21.467], [2.1, 0.815, 18.662], [0.424, 9.157, 17.016], [0.099, 6.629, 17.508], [0.1, 5.98, 22.559], [8.466, 0.787, 18.586], [3.598, 4.721, 20.981], [0.101, 0.724, 22.549], [8.888, 3.54, 19.309], [6.894, 1.473, 16.249], [7.233, 9.229, 13.417], [0.099, 4.722, 20.979], [5.35, 4.689, 22.934], [7.1, 4.723, 20.98], [5.458, 8.588, 19.416], [0.1, 2.199, 21.17], [8.853, 9.933, 22.914], [1.849, 7.13, 22.979], [7.906, 4.139, 17.014], [3.6, 7.444, 21.164], [0.099, 7.444, 21.162], [8.85, 8.56, 21.446], [10.488, 1.357, 17.286], [0.009, 0.48, 14.269], [1.852, 3.313, 21.466], [8.851, 1.873, 22.988], [7.1, 7.444, 21.163], [7.102, 2.199, 21.171], [9.443, 2.948, 15.315], [5.399, 3.66, 19.377], [8.954, 7.805, 17.553], [5.353, 1.873, 22.988], [1.851, 9.936, 22.914], [1.556, 8.868, 19.37], [5.277, 7.887, 15.569], [3.595, 9.969, 20.961], [0.849, 6.067, 15.144], [2.671, 6.206, 15.301], [0.419, 10.162, 12.658], [0.294, 2.22, 14.43], [4.115, 8.981, 14.768], [5.496, 5.936, 18.386], [6.819, 6.544, 13.785], [5.504, 8.107, 11.106], [10.228, 0.133, 11.095], [5.145, 0.59, 18.777], [3.322, 6.4, 17.018], [6.091, 9.56, 12.217], [10.33, 9.517, 15.265], [0.228, 6.77, 13.646], [4.424, 9.034, 12.973], [0.266, 4.073, 17.232], [2.065, 0.229, 12.512], [8.762, 9.112, 15.824], [3.572, 10.324, 19.054], [3.208, 4.731, 14.61]]}, "structure_after_r2SCAN": {"cell_angstrom": [10.5, 10.5, 28.0], "elements": "Si O O O O Si O Si O O O O O O O O Si O O O O Si Si O Si Si Si Si O O O O O O O O O Si O O O Si Si O O O Si O Si Si Si Si O O Si O O O O O O O Si Si O O Si Si O Si O O O O O O O Hf O O O O O O Hf Hf Hf Hf Hf Hf Hf O O Hf Hf Hf Hf Hf Hf Hf Hf Hf Hf O O O O O Hf O O O Hf O O Hf O O O O O O O O O O O O O Hf O O Hf O O O O O Hf O O O O O O Al Al Al Al O O O O O O Al Al Al O O O O Al O", "tags": "00000110011001011111111110001000100000011011111001110100100101001111111022111212111212111222212111111221221221112122111222122212221122221112211211111111111111111111", "positions_angstrom": [[9.438, 1.567, 7.148], [3.667, 6.087, 7.307], [10.252, 8.343, 5.527], [7.912, 2.169, 7.301], [0.241, 3.894, 8.429], [1.224, 7.112, 10.857], [6.243, 1.839, 13.743], [0.986, 3.529, 7.055], [6.335, 0.138, 7.062], [6.546, 5.817, 11.406], [6.239, 0.284, 10.891], [3.45, 8.221, 8.83], [4.907, 9.695, 5.17], [9.673, 4.668, 10.828], [9.073, 8.654, 8.027], [0.095, 3.391, 12.971], [5.733, 5.828, 12.836], [5.918, 2.869, 11.273], [1.327, 5.878, 9.805], [2.407, 8.196, 14.69], [2.581, 7.991, 11.11], [6.419, 7.002, 10.349], [6.504, 3.088, 12.747], [0.922, 6.546, 12.297], [10.419, 5.101, 9.448], [6.342, 1.71, 7.417], [2.511, 9.424, 8.24], [1.383, 8.343, 5.731], [-0.21, 8.825, 13.654], [2.467, 2.821, 7.178], [5.47, 8.047, 7.111], [5.261, 2.635, 6.601], [5.684, 4.335, 13.387], [9.355, 0.16, 6.367], [1.267, 4.969, 6.381], [10.402, 2.577, 6.292], [9.43, 6.233, 8.767], [3.481, 10.419, 5.582], [10.253, 1.352, 8.542], [1.714, 10.269, 9.334], [5.526, 6.47, 9.128], [2.72, 5.62, 6.061], [2.541, 1.665, 11.78], [9.218, 5.632, 13.432], [5.738, 1.869, 8.909], [4.224, 6.426, 12.504], [2.93, 3.382, 14.448], [7.583, 8.795, 5.782], [6.082, 9.27, 6.247], [5.42, 1.581, 10.454], [3.966, 7.875, 11.874], [9.224, 7.724, 9.309], [2.229, 6.995, 5.297], [1.44, 2.043, 10.606], [9.071, 9.065, 6.438], [2.196, 9.582, 5.012], [1.552, 2.77, 15.254], [1.453, 8.596, 7.337], [3.56, 4.339, 5.394], [7.793, 7.776, 10.093], [3.37, 10.364, 7.222], [-0.021, 8.041, 10.305], [4.518, 7.212, 8.119], [3.714, 2.834, 6.081], [8.051, 3.459, 12.549], [2.975, 3.987, 17.24], [9.418, 4.303, 12.393], [5.398, 1.627, 15.151], [2.882, 2.808, 12.902], [0.58, 0.847, 9.873], [3.876, 1.331, 10.904], [3.457, 1.497, 5.151], [-0.34, 10.43, 20.802], [3.164, 2.656, 21.01], [1.549, 6.525, 19.012], [3.092, 9.412, 17.596], [8.662, 9.317, 19.098], [6.663, 1.183, 22.391], [8.092, 6.959, 15.806], [6.659, 10.429, 20.804], [4.23, 2.751, 15.197], [8.162, 6.564, 18.724], [1.259, 3.994, 19.195], [4.911, 7.59, 22.822], [4.68, 8.139, 17.469], [3.162, 1.182, 22.389], [9.169, 5.276, 15.603], [6.718, 5.125, 18.686], [1.462, 8.083, 17.682], [1.411, 9.021, 21.286], [8.412, 3.774, 21.306], [8.41, 5.148, 22.776], [1.413, 2.333, 22.826], [6.391, 10.624, 18.681], [4.912, 9.02, 21.286], [-0.298, 10.777, 18.655], [-0.317, 5.526, 18.811], [6.858, 8.384, 14.901], [8.222, 2.648, 17.119], [3.302, 5.259, 18.629], [1.348, 2.929, 17.46], [6.661, 6.44, 22.401], [3.161, 6.44, 22.4], [4.623, 10.709, 15.067], [8.411, 7.589, 22.822], [4.91, 10.394, 22.753], [6.552, 8.972, 17.285], [1.409, 5.148, 22.775], [4.912, 3.772, 21.307], [1.712, 1.222, 18.55], [0.072, 9.544, 16.884], [-0.288, 7.044, 17.425], [-0.339, 6.439, 22.399], [8.128, 1.2, 18.578], [3.159, 5.18, 20.821], [-0.338, 1.183, 22.39], [8.429, 3.915, 19.121], [6.521, 1.703, 16.373], [7.104, 9.407, 13.287], [-0.34, 5.181, 20.82], [4.911, 5.148, 22.775], [6.662, 5.182, 20.82], [5.012, 9.094, 19.25], [-0.338, 2.658, 21.011], [8.414, 10.393, 22.754], [1.41, 7.589, 22.82], [7.473, 4.535, 16.834], [3.162, 7.904, 21.005], [-0.34, 7.903, 21.003], [8.412, 9.019, 21.287], [10.106, 1.747, 17.184], [-0.232, 0.748, 14.181], [1.413, 3.772, 21.306], [8.412, 2.332, 22.828], [6.661, 7.903, 21.004], [6.663, 2.658, 21.012], [9.068, 3.226, 15.235], [4.972, 4.095, 19.216], [8.558, 8.187, 17.461], [4.914, 2.332, 22.829], [1.412, 10.395, 22.755], [1.154, 9.282, 19.229], [4.92, 8.178, 15.448], [3.157, 10.428, 20.802], [0.512, 6.33, 15.102], [2.338, 6.478, 15.181], [0.29, 10.348, 12.659], [-0.029, 2.48, 14.429], [3.792, 9.25, 14.572], [5.097, 6.386, 18.276], [6.502, 6.792, 13.794], [5.415, 8.174, 11.021], [10.183, 0.186, 11.054], [4.717, 1.057, 18.62], [2.935, 6.785, 16.901], [5.96, 9.646, 12.085], [9.961, 9.823, 15.174], [-0.046, 7.032, 13.584], [4.302, 9.169, 12.831], [-0.187, 4.425, 17.116], [1.967, 0.361, 12.578], [8.386, 9.498, 15.744], [3.185, 10.724, 18.906], [2.904, 4.979, 14.535]]}, "run_times": ["melt and quench of 2 cells with the learned potential PET-MAD, 64 runs (164 atoms): 2,243 to 5,578 s each on 4 vCPUs (AMD EPYC, Intel Xeon).", "r²SCAN relaxation, 128 runs (164 atoms): 92 to 671 s each on 16 vCPUs (AMD EPYC, Intel Xeon).", "HSE06 single point, 4 runs (164 atoms): 344 to 856 s each on 16 vCPUs (AMD EPYC, Intel Xeon)."]}